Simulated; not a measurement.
{"formula": "KHgScCl6", "space_group": "P-31c", "property": "relaxed structure and formation energy", "method": {"name": "r²SCAN+rVV10", "program": "dft"}, "notes": ["A learned potential took the relaxation's first steps, and DFT finished it. No distortion of lower symmetry was looked for, except any that an order of spins or orbitals brings, so the crystal may be unstable against one.", "The values with spin–orbit coupling rest on a further run, with no atom moved. All the others leave it out.", "The hull is built from a list of measured and predicted phases of these elements, in the same method. Most of those were relaxed by a learned potential and then loosely by DFT, which in a few left the potential's cell as it was.", "In our tests the cohesive energies of 22 transition metals missed by 0.4 eV per atom on average, and a compound carries its elements' errors in proportion.", "Our list of phases has no other structure of this formula, so none was compared.", "The gap of a halide in r²SCAN+rVV10 is typically 25 to 35% too narrow, by our tests."], "structure": {"cell": {"a": 6.732, "c": 13.061}, "sites": [["K", "2b", 0, 0, 0], ["Hg", "2c", "1/3", "2/3", 0.25], ["Sc", "2d", "2/3", "1/3", 0.25], ["Cl", "12i", 0.02, 0.3815, 0.6376]], "relaxed_in": "r²SCAN+rVV10", "before_relaxation": {"source": "a calculated one from the Alexandria database", "space_group": "P-31c", "cell": {"a": 6.844, "c": 13.67}, "sites": [["K", "2b", 0, 0, 0], ["Hg", "2c", "1/3", "2/3", 0.25], ["Sc", "2d", "2/3", "1/3", 0.25], ["Cl", "12i", 0.0224, 0.3845, 0.6419]]}}, "values": {"formation_energy_eV_per_atom": -1.902, "energy_above_hull_meV_per_atom": 26, "cohesive_energy_eV_per_atom": 3.43, "band_gap_eV": 3.19, "gap_is_direct": true, "least_direct_gap_eV": 3.19, "density_g_per_cm3": 3.22, "volume_Å3_per_atom": 28.48, "magnetic_order": "none", "formation_energy_with_spin_orbit_eV_per_atom": -1.898, "band_gap_with_spin_orbit_eV": 3.14, "least_direct_gap_with_spin_orbit_eV": 3.14, "dimensions_of_bonding": 3, "is_polar": false, "nearest_neighbours_Å": {"Sc–Cl": 2.5, "Hg–Cl": 2.67, "K–Cl": 3.08}, "neighbours": {"K": "6 Cl at 3.08 Å [KCl₆ octahedron]", "Hg": "6 Cl at 2.67 Å [HgCl₆ octahedron, angles 79 to 97°]", "Sc": "6 Cl at 2.50 Å [ScCl₆ octahedron, angles 86 to 97°]", "Cl": "1 Sc at 2.50 Å, 1 Hg at 2.67 Å (Sc–Cl–Hg 97°) and 1 K at 3.08 Å"}, "shortest_distances_of_other_pairs_Å": {"Hg–Sc": 3.89}, "lowest_mixture_of_other_formulas": [{"formula": "K3ScCl6", "space_group": "P2_1/c", "share_of_atoms": 0.37, "formation_energy_eV_per_atom": -2.438, "structure_is_from": "the Materials Project"}, {"formula": "HgCl2", "space_group": "Pnma", "share_of_atoms": 0.333, "formation_energy_eV_per_atom": -0.845, "structure_is_from": "the Materials Project"}, {"formula": "ScCl3", "space_group": "R-3", "share_of_atoms": 0.296, "formation_energy_eV_per_atom": -2.51, "structure_is_from": "the Materials Project"}], "energy_above_that_mixture_meV_per_atom": 26}, "notes_on_the_results": {"notes": ["Through its 6 Cl, Hg shares edges with 3 Sc. Through its 6 Cl, Sc shares edges with 3 Hg. That count leaves out K.", "The formation energy is relative to bcc K, solid Hg, hcp Sc (ferromagnetic in r²SCAN+rVV10, unlike the real metal; the moments lower that metal by about 40 meV per Sc atom) and Cl₂ molecules.", "No moments survive from a start with parallel spins.", "The band gap is direct, at Γ."], "on_the_method": {"known_error": "On compounds with a large volume per atom in our tests, it missed measured formation enthalpies by 0.06 eV per atom and volumes by 1.7% on average. Its competing phases and elements may have used any of our builds. Put on one zero, their energies agreed within 0.13 meV per atom in nine of ten, but about one magnetic run in fifty ended in another state."}}, "run_times": {"relaxation_and_ground_state": ["The learned potential PET-MAD, first guess at the structure, which DFT may not use (18 atoms): 9 s on 4 vCPUs (Intel Xeon).", "r²SCAN+rVV10 single point, 3 runs (18 atoms): from 15 s (18 k-points) to 45 s (32 k-points, spin-polarised) on 4 vCPUs (Intel Xeon), summing to 87 s.", "r²SCAN+rVV10 relaxation (18 atoms, 32 k-points, 7 steps): 10 s on 16 vCPUs (Intel Xeon).", "r²SCAN+rVV10 single point with band energies, 2 runs (18 atoms, 32 k-points): 11 s (bands at 21 k-points) and 16 s (bands at 24 k-points) on 16 vCPUs (Intel Xeon).", "r²SCAN+rVV10+SOC single point with band energies (18 atoms, 18 k-points, bands at 8 k-points): 15 s on 16 vCPUs (Intel Xeon).", "Together these used 20 vCPU-minutes."]}}